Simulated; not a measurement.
{"material": "NiB on O-terminated diamond(111)", "family": "contacts to diamond", "design": {"semiconductor": "diamond", "face": "(111)", "contact": "NiB", "termination": "O"}, "name": "NiB on O-terminated diamond(111)", "semiconductor": "diamond", "semiconductor_face": "(111)", "contact": "NiB", "contact_structure": "relaxed from COD 9008947", "contact_space_group": "Cmcm", "spin": "none, so any magnetic order is left out", "terminating_element": "O", "segregated_element": null, "method": "Periodic cells of alternating semiconductor and contact, each with two interfaces and its own orientation of the contact, which takes the strain. The learned potential PET-MAD chose each cell's endings and arrangement. Our DFT code then relaxed all but the semiconductor's middle in r²SCAN (PAW, 480 eV). A barrier joins r²SCAN's Fermi level to the bulk's HSE06 band edges through the electrostatic potential in that middle, with spin–orbit coupling in the valence edge. It and the interface energy are means of the cell's two interfaces. The interface energy is against the bulk semiconductor and the strained contact, whose strain energy is the learned potential's, at the chemical potentials given, which are in the middle of any range that is left free, and against the pure element for any added atoms. That with no reservoir has each cell at the potentials that favour it least, of those that the two crystals allow. A relaxation has settled once its forces are under 0.12 eV/Å and the next step promises under 0.03 eV, or once they are under 0.35 eV/Å and two steps have gained under 0.03 eV.", "check_against_measurements": {"summary": "This method failed its comparison with measurements on such contacts. Against published hole barriers of 38 contacts on bare or terminated diamond, it was 0.62 eV off (root mean square), and 0.31 eV too high on average. The difference between two contacts or terminations was 0.66 eV off, which ties with the 0.67 eV of predicting none. Compounds and interface energies are unchecked. That comparison came before terminated faces were made to keep their order, and a rerun of most of those cases was no better. The calculated gap is 5.30 eV, against a measured 5.47 (as quoted by Baumann and Nemanich, Journal of Applied Physics 83, 2072, 1998). So these values are this method's, and aren't known to be a real contact's.", "properties": {}}, "notes": ["the interface energy includes the added atoms' binding, against their own gas or crystal, so it can be negative", "every interface is clean and at 0 K; the search lets the outer 3 to 4 Å of each crystal mix, which for a reactive metal can take up most or all of the contact, as that may be only 11 Å thick", "the search is short and can miss the lowest arrangement, and the barriers have no image lowering or band bending", "the k-mesh is shifted to leave out the zone's centre, so states at a band's very edge aren't sampled; a negative barrier means that the Fermi level lies in the band, and its size is rough", "VASP supplied the band edges' small steps from the k-mesh to the true extrema, and the spin–orbit shift", "each face has one terminating atom for each of its outer atoms, and the search favoured arrangements that keep that layer on it under the contact"], "electron_barrier_eV": 2.87, "hole_barrier_eV": 2.42, "hse06_band_gap_eV": 5.3, "interface_energy_J_per_m2": -3.91, "interface_energy_with_no_reservoir_J_per_m2": -3.77, "values_are": "means over the cells", "cells_without_a_result": 0, "barrier_standard_error_eV": 0.89, "barrier_standard_error_is": "from these cells' scatter", "chemical_potentials_against_the_elements_eV": {"C": 0.0, "Ni": -0.25, "B": -0.25}, "cells": [{"contact_face": "(021)", "contact_strains_percent": [4.6, 2.0], "area_angstrom2": 43.9, "formula": "C176B36Ni36O16", "electron_barrier_eV": 3.95, "hole_barrier_eV": 1.35, "interface_energy_J_per_m2": -4.1, "k_mesh": [6, 4, 1], "largest_force_eV_per_angstrom": 0.344, "relaxation_settled": true, "thickest_mixed_layer_angstrom": 0.0, "contact_atoms": 72, "contact_atoms_over_3.6_angstrom_from_the_semiconductors": 62, "structure_from_the_learned_potential": {"lattice_angstrom": [[-5.035, 0.0, 0.0], [2.518, -8.722, 0.0], [3.002, -2.136, 39.284]], "species": ["Ni", "Ni", "Ni", "Ni", "Ni", "Ni", "B", "B", "B", "B", "B", "B", "Ni", "Ni", "Ni", "Ni", "Ni", "Ni", "B", "B", "B", "O", "O", "O", "O", "O", "O", "O", "O", "C", "C", "C", "C", "C", "C", "C", "C", "C", "C", "C", "C", "C", "C", "C", "C", "C", "C", "C", "C", "C", "C", "C", "C", "C", "C", "C", "C", "C", "C", "C", "C", "C", "C", "C", "C", "C", "C", "C", "C", "C", "C", "C", "C", "C", "C", "C", "C", "C", "C", "C", "C", "C", "C", "C", "C", "C", "C", "C", "C", "C", "C", "C", "C", "C", "C", "C", "C", "C", "C", "C", "C", "C", "C", "C", "C", "C", "C", "C", "C", "C", "C", "C", "C", "C", "C", "C", "C", "C", "C", "C", "C", "C", "C", "C", "C", "C", "C", "C", "C", "C", "C", "C", "C", "C", "C", "C", "C", "C", "C", "C", "C", "C", "C", "C", "C", "C", "C", "C", "C", "C", "C", "C", "C", "C", "C", "C", "C", "C", "C", "C", "C", "C", "C", "C", "C", "C", "C", "C", "C", "C", "C", "C", "C", "C", "C", "C", "C", "C", "C", "C", "C", "C", "C", "C", "C", "C", "C", "C", "C", "C", "C", "C", "C", "C", "C", "C", "C", "C", "C", "C", "C", "C", "C", "C", "C", "O", "O", "O", "O", "O", "O", "O", "O", "B", "B", "B", "Ni", "Ni", "Ni", "Ni", "Ni", "Ni", "B", "B", "B", "B", "B", "B", "Ni", "Ni", "Ni", "Ni", "Ni", "Ni", "B", "B", "B", "B", "B", "B", "Ni", "Ni", "Ni", "Ni", "Ni", "Ni", "B", "B", "B", "B", "B", "B", "Ni", "Ni", "Ni", "Ni", "Ni", "Ni", "B", "B", "B", "B", "B", "B"], "cartesian_positions_angstrom": [[0.198, -5.278, -16.426], [1.07, -8.196, -16.39], [-0.583, -2.374, -16.361], [-2.297, -6.07, -16.287], [-3.137, -3.187, -16.244], [-3.971, -0.297, -16.233], [-2.234, -1.322, -15.381], [-0.569, -7.12, -15.337], [-1.417, -4.176, -15.328], [-0.488, -0.775, -14.828], [0.289, -3.674, -14.809], [1.099, -6.602, -14.812], [-2.333, -7.642, -14.421], [-3.211, -4.814, -14.405], [-3.882, -1.871, -14.266], [-0.577, -5.521, -14.082], [0.302, -8.523, -14.078], [-1.337, -2.532, -14.048], [1.305, -5.001, -12.402], [-2.43, -7.307, -12.393], [-2.553, -1.45, -12.368], [-1.359, -2.13, -11.983], [-3.73, -2.111, -11.966], [-2.519, -0.089, -11.961], [0.094, -4.437, -11.946], [1.353, -6.496, -11.945], [-1.294, -6.602, -11.938], [-2.556, -4.396, -11.933], [-2.545, -8.612, -11.917], [-1.265, -2.181, -10.551], [-3.778, -2.168, -10.534], [0.017, -4.378, -10.531], [-2.51, -0.005, -10.524], [-2.516, -8.703, -10.516], [-2.524, -4.363, -10.52], [-1.256, -6.552, -10.514], [1.274, -6.538, -10.482], [-1.254, -3.64, -10.057], [-0.002, -1.449, -10.046], [-3.775, -3.628, -10.012], [0.004, -5.82, -10.016], [-2.518, -1.457, -9.99], [1.259, -7.996, -10.002], [-1.251, -8.0, -9.998], [-2.506, -5.813, -9.98], [-1.252, -3.637, -8.488], [-0.002, -1.454, -8.481], [-3.774, -3.631, -8.472], [-2.516, -1.456, -8.462], [0.004, -5.82, -8.465], [-1.252, -8.0, -8.459], [1.26, -7.994, -8.455], [-2.514, -5.818, -8.455], [0.002, -2.906, -7.966], [-1.256, -0.73, -7.95], [-2.513, -2.911, -7.958], [-3.777, -0.73, -7.954], [1.262, -5.087, -7.949], [-1.254, -5.089, -7.955], [-2.512, -7.273, -7.942], [0.002, -7.27, -7.948], [0.003, -2.908, -6.421], [-2.512, -2.914, -6.416], [-1.253, -0.733, -6.415], [-3.774, -0.731, -6.42], [1.26, -5.09, -6.413], [-2.515, -7.274, -6.41], [0.002, -7.27, -6.412], [-1.255, -5.092, -6.415], [-3.771, -2.182, -5.908], [-1.253, -2.185, -5.905], [-2.513, -0.006, -5.902], [-2.513, -4.365, -5.903], [0.001, -4.359, -5.903], [1.263, -6.544, -5.899], [2.523, -8.729, -5.901], [-1.255, -6.547, -5.897], [-1.255, -2.182, -4.364], [-3.776, -2.183, -4.365], [-2.514, -4.36, -4.365], [0.003, -8.726, -4.36], [0.004, -4.361, -4.36], [1.265, -6.544, -4.362], [-1.258, -6.548, -4.359], [2.522, -8.728, -4.361], [0.002, -1.458, -3.849], [1.263, -8.001, -3.849], [0.001, -5.82, -3.85], [-2.516, -1.458, -3.849], [-1.257, -8.002, -3.847], [-2.512, -5.814, -3.849], [-3.772, -3.633, -3.848], [-1.255, -3.632, -3.847], [0.0, -1.454, -2.313], [1.259, -7.995, -2.313], [0.0, -5.814, -2.313], [-2.518, -1.454, -2.313], [-1.259, -7.995, -2.313], [-2.518, -5.814, -2.313], [-3.777, -3.634, -2.313], [-1.259, -3.634, -2.313], [-3.777, -0.727, -1.799], [-2.518, -7.268, -1.799], [1.259, -5.088, -1.799], [-1.259, -0.727, -1.799], [0.0, -7.268, -1.799], [-1.259, -5.088, -1.799], [-2.518, -2.907, -1.799], [0.0, -2.907, -1.799], [-3.777, -0.727, -0.257], [-2.518, -7.268, -0.257], [1.259, -5.088, -0.257], [-1.259, -0.727, -0.257], [0.0, -7.268, -0.257], [-1.259, -5.088, -0.257], [-2.518, -2.907, -0.257], [0.0, -2.907, -0.257], [-2.518, 0.0, 0.257], [-1.259, -6.541, 0.257], [-2.518, -4.361, 0.257], [0.0, 0.0, 0.257], [1.259, -6.541, 0.257], [0.0, -4.361, 0.257], [-1.259, -2.18, 0.257], [-3.777, -2.18, 0.257], [-2.518, 0.0, 1.799], [-1.259, -6.541, 1.799], [-2.518, -4.361, 1.799], [0.0, 0.0, 1.799], [1.259, -6.541, 1.799], [0.0, -4.361, 1.799], [-1.259, -2.18, 1.799], [-3.777, -2.18, 1.799], [1.259, -7.995, 2.313], [0.0, -5.814, 2.313], [-1.259, -3.634, 2.313], [-1.259, -7.995, 2.313], [-2.518, -5.814, 2.313], [-3.777, -3.634, 2.313], [0.0, -1.454, 2.313], [-2.518, -1.454, 2.313], [1.264, -7.994, 3.85], [0.001, -5.817, 3.849], [-1.26, -3.635, 3.848], [-1.261, -7.995, 3.846], [-2.517, -5.814, 3.85], [-3.775, -3.634, 3.848], [0.002, -1.453, 3.85], [-2.517, -1.45, 3.847], [-3.777, -0.723, 4.362], [-1.257, -5.091, 4.362], [-2.517, -2.906, 4.362], [1.258, -5.087, 4.36], [-1.256, -0.726, 4.364], [0.001, -2.908, 4.355], [-0.002, -7.272, 4.357], [-2.514, -7.266, 4.366], [-3.774, -0.73, 5.9], [-1.256, -0.727, 5.906], [-2.515, -2.908, 5.898], [-1.26, -5.088, 5.901], [1.264, -5.088, 5.9], [0.003, -2.908, 5.895], [-2.518, -7.264, 5.907], [0.002, -7.269, 5.899], [-2.518, -0.001, 6.41], [-1.257, -2.184, 6.41], [-2.512, -8.719, 6.414], [0.001, -4.365, 6.41], [-2.516, -4.358, 6.415], [1.256, -6.539, 6.418], [-3.772, -2.185, 6.41], [-1.257, -6.542, 6.419], [-1.256, -2.183, 7.946], [-2.513, -8.72, 7.954], [-2.516, -0.002, 7.949], [-3.773, -2.18, 7.943], [-2.516, -4.362, 7.952], [-0.003, -4.366, 7.95], [1.263, -6.54, 7.959], [-1.261, -6.543, 7.964], [-2.51, -1.456, 8.459], [-3.78, -3.636, 8.448], [-0.001, -1.453, 8.456], [1.261, -7.997, 8.462], [-1.258, -3.634, 8.465], [-1.252, -7.997, 8.477], [-2.516, -5.815, 8.476], [-0.003, -5.818, 8.483], [-3.78, -3.638, 9.974], [1.263, -7.995, 9.988], [0.002, -1.457, 9.996], [-2.514, -1.457, 10.0], [-1.255, -3.63, 10.013], [-2.514, -5.814, 10.018], [-1.251, -8.004, 10.042], [0.0, -5.813, 10.053], [-2.528, -2.914, 10.477], [0.005, -2.903, 10.512], [-3.771, -0.747, 10.514], [-1.256, -0.726, 10.518], [1.265, -5.084, 10.518], [-2.509, -7.281, 10.53], [-1.264, -5.073, 10.534], [0.009, -7.27, 10.545], [-3.745, -0.838, 11.915], [0.037, -2.851, 11.935], [-2.602, -2.944, 11.946], [1.305, -5.052, 11.932], [-1.255, -0.637, 11.957], [-1.349, -5.009, 11.95], [-2.562, -7.329, 11.965], [0.097, -7.324, 11.98], [1.297, -7.997, 12.362], [-3.86, -2.145, 12.387], [-2.557, -4.443, 12.401], [0.083, -6.909, 14.042], [-0.681, -3.913, 14.08], [-1.561, -0.914, 14.077], [-2.407, -7.569, 14.256], [-3.085, -4.621, 14.4], [-3.963, -1.797, 14.413], [-2.362, -2.837, 14.814], [-1.553, -5.765, 14.804], [-3.29, 0.056, 14.824], [0.153, -5.262, 15.321], [-0.694, -2.315, 15.334], [0.976, -8.115, 15.376], [1.877, -6.253, 16.235], [0.195, -0.419, 16.228], [1.036, -3.368, 16.281], [-0.674, -7.064, 16.357], [-2.328, -1.242, 16.388], [-1.458, -4.159, 16.421], [1.101, -8.075, 17.152], [-0.569, -2.266, 17.138], [0.271, -5.186, 17.137], [-2.249, -7.566, 17.648], [-3.927, -1.75, 17.644], [-3.078, -4.669, 17.649], [-2.984, 0.148, 18.432], [-2.146, -2.76, 18.437], [-1.299, -5.682, 18.436], [1.188, -6.483, 18.611], [-0.494, -0.672, 18.606], [0.344, -3.581, 18.622], [-2.064, -7.497, 19.398], [-3.744, -1.679, 19.397], [-2.903, -4.588, 19.397], [-0.391, -6.986, 19.881], [-2.067, -1.174, 19.882], [-1.229, -4.077, 19.88], [1.401, -7.99, 20.657], [-0.278, -2.178, 20.674], [0.558, -5.088, 20.667], [-1.991, -5.89, 20.842], [-3.663, -0.09, 20.843], [-2.824, -2.998, 20.847], [-0.216, -6.906, 21.628], [-1.885, -1.102, 21.636], [-1.045, -4.008, 21.63], [1.471, -6.389, 22.14], [-0.207, -0.587, 22.142], [0.64, -3.5, 22.127]]}, "structure_relaxed_in_r2scan": {"lattice_angstrom": [[-5.035, 0.0, 0.0], [2.518, -8.722, 0.0], [2.927, -2.165, 39.324]], "species": ["Ni", "Ni", "Ni", "Ni", "Ni", "Ni", "B", "B", "B", "B", "B", "B", "Ni", "Ni", "Ni", "Ni", "Ni", "Ni", "B", "B", "B", "O", "O", "O", "O", "O", "O", "O", "O", "C", "C", "C", "C", "C", "C", "C", "C", "C", "C", "C", "C", "C", "C", "C", "C", "C", "C", "C", "C", "C", "C", "C", "C", "C", "C", "C", "C", "C", "C", "C", "C", "C", "C", "C", "C", "C", "C", "C", "C", "C", "C", "C", "C", "C", "C", "C", "C", "C", "C", "C", "C", "C", "C", "C", "C", "C", "C", "C", "C", "C", "C", "C", "C", "C", "C", "C", "C", "C", "C", "C", "C", "C", "C", "C", "C", "C", "C", "C", "C", "C", "C", "C", "C", "C", "C", "C", "C", "C", "C", "C", "C", "C", "C", "C", "C", "C", "C", "C", "C", "C", "C", "C", "C", "C", "C", "C", "C", "C", "C", "C", "C", "C", "C", "C", "C", "C", "C", "C", "C", "C", "C", "C", "C", "C", "C", "C", "C", "C", "C", "C", "C", "C", "C", "C", "C", "C", "C", "C", "C", "C", "C", "C", "C", "C", "C", "C", "C", "C", "C", "C", "C", "C", "C", "C", "C", "C", "C", "C", "C", "C", "C", "C", "C", "C", "C", "C", "C", "C", "C", "C", "C", "C", "C", "C", "C", "O", "O", "O", "O", "O", "O", "O", "O", "B", "B", "B", "Ni", "Ni", "Ni", "Ni", "Ni", "Ni", "B", "B", "B", "B", "B", "B", "Ni", "Ni", "Ni", "Ni", "Ni", "Ni", "B", "B", "B", "B", "B", "B", "Ni", "Ni", "Ni", "Ni", "Ni", "Ni", "B", "B", "B", "B", "B", "B", "Ni", "Ni", "Ni", "Ni", "Ni", "Ni", "B", "B", "B", "B", "B", "B"], "cartesian_positions_angstrom": [[0.245, -5.25, -16.418], [1.107, -8.15, -16.411], [-0.541, -2.35, -16.372], [-2.269, -6.042, -16.311], [-3.112, -3.184, -16.245], [-3.955, -0.256, -16.258], [-2.231, -1.311, -15.427], [-0.56, -7.125, -15.35], [-1.417, -4.158, -15.326], [-0.469, -0.737, -14.856], [0.286, -3.665, -14.815], [1.089, -6.612, -14.784], [-2.329, -7.616, -14.428], [-3.229, -4.83, -14.401], [-3.899, -1.85, -14.306], [-0.604, -5.539, -14.086], [0.33, -8.551, -14.097], [-1.352, -2.478, -14.062], [1.292, -5.001, -12.429], [-2.439, -7.328, -12.425], [-2.565, -1.452, -12.37], [-1.363, -2.131, -11.98], [-3.738, -2.119, -11.952], [-2.534, -0.088, -11.95], [0.082, -4.443, -11.948], [1.338, -6.511, -11.947], [-1.301, -6.608, -11.944], [-2.569, -4.402, -11.931], [-2.558, -8.624, -11.91], [-1.268, -2.18, -10.556], [-3.78, -2.17, -10.535], [0.014, -4.377, -10.541], [-2.516, -0.008, -10.527], [-2.52, -8.705, -10.523], [-2.524, -4.369, -10.532], [-1.263, -6.56, -10.531], [1.27, -6.545, -10.497], [-1.256, -3.639, -10.062], [-0.007, -1.449, -10.044], [-3.776, -3.63, -10.016], [-0.002, -5.827, -10.027], [-2.518, -1.457, -9.992], [1.257, -7.999, -10.004], [-1.254, -8.003, -9.997], [-2.512, -5.818, -9.989], [-1.257, -3.642, -8.498], [-0.006, -1.461, -8.486], [-3.779, -3.638, -8.48], [-2.518, -1.46, -8.464], [-0.002, -5.818, -8.478], [-1.256, -7.999, -8.462], [1.252, -7.994, -8.462], [-2.517, -5.815, -8.463], [-0.002, -2.915, -7.966], [-1.258, -0.731, -7.96], [-2.516, -2.917, -7.966], [-3.781, -0.733, -7.961], [1.256, -5.09, -7.956], [-1.257, -5.09, -7.959], [-2.518, -7.27, -7.951], [-0.001, -7.266, -7.951], [0.001, -2.909, -6.422], [-2.516, -2.91, -6.423], [-1.256, -0.73, -6.42], [-3.779, -0.733, -6.423], [1.26, -5.088, -6.416], [-2.517, -7.273, -6.415], [0.001, -7.272, -6.415], [-1.259, -5.09, -6.419], [-3.776, -2.183, -5.91], [-1.256, -2.185, -5.908], [-2.519, -0.007, -5.904], [-2.514, -4.36, -5.906], [-0.001, -4.362, -5.908], [1.261, -6.544, -5.905], [2.521, -8.727, -5.905], [-1.258, -6.543, -5.906], [-1.258, -2.181, -4.364], [-3.777, -2.182, -4.364], [-2.518, -4.363, -4.365], [0.001, -8.724, -4.361], [-0.001, -4.362, -4.365], [1.26, -6.54, -4.364], [-1.261, -6.544, -4.364], [2.517, -8.722, -4.365], [0.0, -1.452, -3.851], [1.261, -7.994, -3.85], [-0.001, -5.816, -3.851], [-2.517, -1.456, -3.849], [-1.26, -7.998, -3.85], [-2.518, -5.815, -3.849], [-3.776, -3.637, -3.852], [-1.259, -3.636, -3.852], [0.0, -1.454, -2.313], [1.259, -7.995, -2.313], [0.0, -5.814, -2.313], [-2.518, -1.454, -2.313], [-1.259, -7.995, -2.313], [-2.518, -5.814, -2.313], [-3.777, -3.634, -2.313], [-1.259, -3.634, -2.313], [-3.777, -0.727, -1.799], [-2.518, -7.268, -1.799], [1.259, -5.088, -1.799], [-1.259, -0.727, -1.799], [0.0, -7.268, -1.799], [-1.259, -5.088, -1.799], [-2.518, -2.907, -1.799], [0.0, -2.907, -1.799], [-3.777, -0.727, -0.257], [-2.518, -7.268, -0.257], [1.259, -5.088, -0.257], [-1.259, -0.727, -0.257], [0.0, -7.268, -0.257], [-1.259, -5.088, -0.257], [-2.518, -2.907, -0.257], [0.0, -2.907, -0.257], [-2.518, 0.0, 0.257], [-1.259, -6.541, 0.257], [-2.518, -4.361, 0.257], [0.0, 0.0, 0.257], [1.259, -6.541, 0.257], [0.0, -4.361, 0.257], [-1.259, -2.18, 0.257], [-3.777, -2.18, 0.257], [-2.518, 0.0, 1.799], [-1.259, -6.541, 1.799], [-2.518, -4.361, 1.799], [0.0, 0.0, 1.799], [1.259, -6.541, 1.799], [0.0, -4.361, 1.799], [-1.259, -2.18, 1.799], [-3.777, -2.18, 1.799], [1.259, -7.995, 2.313], [0.0, -5.814, 2.313], [-1.259, -3.634, 2.313], [-1.259, -7.995, 2.313], [-2.518, -5.814, 2.313], [-3.777, -3.634, 2.313], [0.0, -1.454, 2.313], [-2.518, -1.454, 2.313], [1.26, -7.994, 3.849], [0.002, -5.816, 3.85], [-1.259, -3.633, 3.849], [-1.26, -7.995, 3.85], [-2.52, -5.816, 3.851], [-3.776, -3.634, 3.849], [0.001, -1.453, 3.852], [-2.518, -1.453, 3.848], [-3.774, -0.725, 4.364], [-1.257, -5.089, 4.36], [-2.517, -2.908, 4.363], [1.259, -5.086, 4.364], [-1.258, -0.725, 4.364], [0.003, -2.909, 4.363], [0.001, -7.268, 4.365], [-2.517, -7.269, 4.37], [-3.774, -0.725, 5.903], [-1.257, -0.727, 5.904], [-2.517, -2.908, 5.901], [-1.259, -5.088, 5.901], [1.26, -5.085, 5.905], [0.003, -2.911, 5.904], [-2.518, -7.262, 5.911], [0.0, -7.264, 5.909], [-2.515, 0.002, 6.417], [-1.257, -2.182, 6.41], [-2.514, -8.717, 6.417], [-0.001, -4.366, 6.42], [-2.514, -4.361, 6.42], [1.26, -6.534, 6.425], [-3.773, -2.179, 6.412], [-1.257, -6.538, 6.426], [-1.255, -2.18, 7.944], [-2.512, -8.72, 7.956], [-2.515, -0.003, 7.955], [-3.772, -2.178, 7.946], [-2.515, -4.355, 7.958], [0.001, -4.356, 7.961], [1.26, -6.537, 7.966], [-1.257, -6.544, 7.97], [-2.508, -1.457, 8.467], [-3.776, -3.629, 8.468], [0.002, -1.452, 8.463], [1.262, -7.995, 8.464], [-1.255, -3.626, 8.474], [-1.25, -7.998, 8.484], [-2.512, -5.81, 8.475], [-0.002, -5.81, 8.486], [-3.779, -3.633, 9.993], [1.263, -7.991, 9.988], [-0.001, -1.447, 9.998], [-2.509, -1.451, 10.004], [-1.253, -3.63, 10.022], [-2.513, -5.819, 10.01], [-1.249, -7.996, 10.041], [-0.002, -5.811, 10.05], [-2.52, -2.904, 10.492], [0.006, -2.892, 10.527], [-3.768, -0.74, 10.517], [-1.256, -0.716, 10.526], [1.267, -5.085, 10.528], [-2.511, -7.278, 10.536], [-1.265, -5.077, 10.542], [0.015, -7.267, 10.553], [-3.727, -0.823, 11.905], [0.044, -2.836, 11.938], [-2.6, -2.943, 11.941], [1.307, -5.044, 11.927], [-1.236, -0.635, 11.949], [-1.34, -5.005, 11.948], [-2.55, -7.327, 11.955], [0.11, -7.316, 11.978], [1.311, -7.994, 12.37], [-3.852, -2.118, 12.42], [-2.552, -4.449, 12.426], [0.114, -6.953, 14.053], [-0.63, -3.89, 14.076], [-1.568, -0.878, 14.087], [-2.372, -7.581, 14.29], [-3.041, -4.6, 14.395], [-3.942, -1.815, 14.419], [-2.324, -2.818, 14.78], [-1.521, -5.765, 14.805], [-3.283, 0.03, 14.846], [0.183, -5.272, 15.315], [-0.673, -2.304, 15.339], [0.998, -8.118, 15.416], [1.883, -6.247, 16.232], [0.207, -0.447, 16.244], [1.042, -3.385, 16.301], [-0.688, -7.077, 16.36], [-2.336, -1.277, 16.398], [-1.472, -4.178, 16.404], [1.115, -8.075, 17.162], [-0.561, -2.278, 17.137], [0.277, -5.194, 17.128], [-2.265, -7.575, 17.66], [-3.934, -1.768, 17.651], [-3.087, -4.682, 17.651], [-2.984, 0.143, 18.446], [-2.139, -2.77, 18.451], [-1.303, -5.686, 18.438], [1.171, -6.486, 18.64], [-0.505, -0.681, 18.639], [0.33, -3.595, 18.637], [-2.075, -7.499, 19.408], [-3.752, -1.68, 19.406], [-2.91, -4.599, 19.405], [-0.417, -6.99, 19.903], [-2.093, -1.187, 19.902], [-1.252, -4.089, 19.9], [1.378, -7.993, 20.674], [-0.304, -2.185, 20.67], [0.537, -5.102, 20.67], [-2.025, -5.902, 20.871], [-3.706, -0.097, 20.858], [-2.861, -3.01, 20.863], [-0.244, -6.909, 21.658], [-1.915, -1.1, 21.658], [-1.066, -4.016, 21.649], [1.427, -6.397, 22.182], [-0.253, -0.59, 22.173], [0.588, -3.516, 22.149]]}}, {"contact_face": "(021)", "contact_strains_percent": [4.6, 2.0], "area_angstrom2": 43.9, "formula": "C160B36Ni36O16", "electron_barrier_eV": 3.57, "hole_barrier_eV": 1.73, "interface_energy_J_per_m2": -3.99, "k_mesh": [6, 4, 1], "largest_force_eV_per_angstrom": 0.339, "relaxation_settled": true, "thickest_mixed_layer_angstrom": 0.0, "contact_atoms": 72, "contact_atoms_over_3.6_angstrom_from_the_semiconductors": 62, "structure_from_the_learned_potential": {"lattice_angstrom": [[-5.035, 0.0, 0.0], [2.518, -8.722, 0.0], [0.468, 3.598, 37.043]], "species": ["Ni", "Ni", "Ni", "Ni", "Ni", "Ni", "B", "B", "B", "B", "B", "B", "Ni", "Ni", "Ni", "Ni", "Ni", "Ni", "B", "B", "B", "O", "O", "O", "O", "O", "O", "O", "O", "C", "C", "C", "C", "C", "C", "C", "C", "C", "C", "C", "C", "C", "C", "C", "C", "C", "C", "C", "C", "C", "C", "C", "C", "C", "C", "C", "C", "C", "C", "C", "C", "C", "C", "C", "C", "C", "C", "C", "C", "C", "C", "C", "C", "C", "C", "C", "C", "C", "C", "C", "C", "C", "C", "C", "C", "C", "C", "C", "C", "C", "C", "C", "C", "C", "C", "C", "C", "C", "C", "C", "C", "C", "C", "C", "C", "C", "C", "C", "C", "C", "C", "C", "C", "C", "C", "C", "C", "C", "C", "C", "C", "C", "C", "C", "C", "C", "C", "C", "C", "C", "C", "C", "C", "C", "C", "C", "C", "C", "C", "C", "C", "C", "C", "C", "C", "C", "C", "C", "C", "C", "C", "C", "C", "C", "C", "C", "C", "C", "C", "C", "C", "C", "C", "C", "C", "C", "C", "C", "C", "C", "C", "C", "C", "C", "C", "C", "C", "C", "C", "C", "C", "C", "C", "C", "C", "C", "C", "C", "C", "O", "O", "O", "O", "O", "O", "O", "O", "B", "B", "B", "Ni", "Ni", "Ni", "Ni", "Ni", "Ni", "B", "B", "B", "B", "B", "B", "Ni", "Ni", "Ni", "Ni", "Ni", "Ni", "B", "B", "B", "B", "B", "B", "Ni", "Ni", "Ni", "Ni", "Ni", "Ni", "B", "B", "B", "B", "B", "B", "Ni", "Ni", "Ni", "Ni", "Ni", "Ni", "B", "B", "B", "B", "B", "B"], "cartesian_positions_angstrom": [[0.345, -2.368, -16.299], [1.163, -5.298, -16.29], [2.007, -8.221, -16.284], [-1.319, -4.437, -16.186], [-0.491, -7.396, -16.164], [-2.17, -1.552, -16.084], [-3.906, -0.528, -15.268], [-2.262, -6.389, -15.267], [-3.018, -3.472, -15.277], [0.302, -3.988, -14.786], [1.076, -6.895, -14.713], [-0.566, -1.089, -14.65], [-0.534, -5.771, -14.322], [-1.292, -2.934, -14.225], [0.281, -8.637, -14.178], [-3.895, -2.126, -14.032], [-3.051, -5.038, -13.997], [-2.298, -7.977, -13.985], [-1.176, -5.022, -12.427], [0.098, -7.234, -12.409], [-0.07, -1.442, -12.377], [-3.902, -2.115, -11.994], [-2.399, -4.444, -11.978], [-0.031, -8.566, -11.973], [-1.237, -2.107, -11.966], [-0.02, -0.08, -11.958], [-1.17, -6.495, -11.938], [-0.03, -4.396, -11.924], [1.232, -6.575, -11.919], [-3.781, -2.173, -10.558], [-2.505, -4.377, -10.546], [0.004, -8.699, -10.538], [-1.258, -2.172, -10.539], [-2.516, -8.722, -10.523], [-0.001, -4.366, -10.522], [1.258, -6.551, -10.506], [-1.247, -6.538, -10.46], [-2.519, -1.443, -10.058], [-3.771, -3.636, -10.066], [-1.257, -3.632, -10.02], [-2.52, -5.818, -10.012], [-1.255, -7.994, -10.006], [0.001, -1.453, -9.988], [1.262, -7.997, -9.996], [0.01, -5.812, -9.968], [-2.521, -1.453, -8.492], [-3.772, -3.632, -8.498], [0.002, -1.457, -8.466], [-1.261, -3.632, -8.482], [1.263, -7.999, -8.461], [-1.256, -7.994, -8.463], [-2.517, -5.814, -8.471], [0.003, -5.81, -8.45], [-2.518, -2.909, -7.974], [-1.26, -0.731, -7.96], [-3.773, -0.727, -7.962], [0.002, -2.913, -7.967], [-2.514, -7.267, -7.953], [1.264, -5.081, -7.955], [0.003, -7.266, -7.949], [-1.261, -5.084, -7.949], [-3.772, -0.728, -6.419], [-1.26, -0.728, -6.418], [0.0, -2.908, -6.422], [-2.516, -2.902, -6.426], [0.001, -7.271, -6.413], [-2.516, -7.271, -6.415], [-1.26, -5.088, -6.414], [1.263, -5.086, -6.413], [-3.776, -2.183, -5.911], [1.262, -6.544, -5.904], [-1.258, -2.179, -5.907], [0.002, -0.003, -5.907], [-1.259, -6.544, -5.907], [0.002, -8.723, -5.903], [-2.516, -4.355, -5.907], [-0.0, -4.359, -5.909], [-3.774, -2.184, -4.37], [1.26, -6.542, -4.366], [0.0, 0.001, -4.366], [-1.259, -6.541, -4.369], [-2.516, -4.358, -4.369], [-1.26, -2.181, -4.365], [-2.518, 0.003, -4.365], [0.0, -4.361, -4.368], [0.002, -1.455, -3.858], [1.26, -7.996, -3.852], [0.0, -5.816, -3.854], [-2.518, -1.452, -3.855], [-1.26, -7.992, -3.852], [-2.517, -5.813, -3.855], [-3.776, -3.635, -3.853], [-1.258, -3.633, -3.854], [0.0, -1.454, -2.313], [1.259, -7.995, -2.313], [0.0, -5.814, -2.313], [-2.518, -1.454, -2.313], [-1.259, -7.995, -2.313], [-2.518, -5.814, -2.313], [-3.777, -3.634, -2.313], [-1.259, -3.634, -2.313], [-3.777, -0.727, -1.799], [-2.518, -7.268, -1.799], [1.259, -5.088, -1.799], [-1.259, -0.727, -1.799], [0.0, -7.268, -1.799], [-1.259, -5.088, -1.799], [-2.518, -2.907, -1.799], [0.0, -2.907, -1.799], [-3.777, -0.727, -0.257], [-2.518, -7.268, -0.257], [1.259, -5.088, -0.257], [-1.259, -0.727, -0.257], [0.0, -7.268, -0.257], [-1.259, -5.088, -0.257], [-2.518, -2.907, -0.257], [0.0, -2.907, -0.257], [-2.518, 0.0, 0.257], [-1.259, -6.541, 0.257], [-2.518, -4.361, 0.257], [0.0, 0.0, 0.257], [1.259, -6.541, 0.257], [0.0, -4.361, 0.257], [-1.259, -2.18, 0.257], [-3.777, -2.18, 0.257], [-2.518, 0.0, 1.799], [-1.259, -6.541, 1.799], [-2.518, -4.361, 1.799], [0.0, 0.0, 1.799], [1.259, -6.541, 1.799], [0.0, -4.361, 1.799], [-1.259, -2.18, 1.799], [-3.777, -2.18, 1.799], [1.259, -7.995, 2.313], [0.0, -5.814, 2.313], [-1.259, -3.634, 2.313], [-1.259, -7.995, 2.313], [-2.518, -5.814, 2.313], [-3.777, -3.634, 2.313], [0.0, -1.454, 2.313], [-2.518, -1.454, 2.313], [1.263, -7.997, 3.857], [0.003, -5.814, 3.853], [-1.255, -3.632, 3.85], [-1.255, -7.994, 3.86], [-2.517, -5.813, 3.854], [-3.773, -3.634, 3.85], [0.004, -1.452, 3.855], [-2.514, -1.453, 3.851], [0.006, -2.907, 4.362], [-2.515, -2.905, 4.363], [1.258, -5.088, 4.364], [-3.77, -0.726, 4.368], [-2.517, -7.265, 4.366], [-1.257, -0.729, 4.368], [-1.254, -5.086, 4.366], [0.007, -7.268, 4.366], [-2.521, -2.905, 5.896], [-0.003, -2.903, 5.898], [1.257, -5.094, 5.902], [-1.26, -5.091, 5.902], [-3.769, -0.725, 5.908], [-1.258, -0.73, 5.909], [-2.52, -7.272, 5.91], [0.004, -7.276, 5.915], [-2.522, -4.361, 6.396], [-1.26, -2.183, 6.41], [-3.78, -2.177, 6.41], [2.52, -8.725, 6.413], [0.002, -4.359, 6.408], [-1.256, -6.548, 6.419], [1.256, -6.543, 6.435], [-2.51, -0.007, 6.438], [-2.53, -4.361, 7.914], [0.003, -0.002, 7.94], [-3.777, -2.182, 7.948], [-1.26, -2.181, 7.953], [0.002, -4.357, 7.955], [-1.257, -6.542, 7.962], [1.251, -6.534, 8.007], [-2.515, -0.011, 8.006], [-1.272, -3.637, 8.406], [-3.778, -3.626, 8.456], [0.001, -1.458, 8.47], [-2.512, -5.808, 8.464], [-2.519, -1.477, 8.483], [-1.255, -8.0, 8.482], [-0.014, -5.796, 8.494], [1.266, -7.998, 8.496], [-3.75, -3.596, 9.866], [-2.484, -5.778, 9.868], [-1.345, -3.678, 9.885], [0.016, -1.372, 9.902], [-1.281, -8.077, 9.911], [-2.482, -1.611, 9.916], [-0.119, -5.732, 9.929], [1.375, -8.06, 9.934], [-4.975, -0.012, 10.316], [-2.614, -2.939, 10.352], [-1.34, -5.15, 10.37], [-0.225, -2.24, 11.933], [0.529, -5.183, 11.943], [1.378, -8.106, 11.984], [-2.798, -1.592, 12.13], [-1.227, -7.298, 12.167], [-1.989, -4.458, 12.276], [-4.467, -0.414, 12.612], [-3.603, -3.328, 12.665], [-2.825, -6.243, 12.735], [0.493, -6.752, 13.224], [-0.266, -3.835, 13.212], [-1.133, -0.974, 13.22], [-0.349, -8.669, 14.034], [-2.03, -2.83, 14.116], [-1.204, -5.792, 14.136], [1.348, -4.926, 14.238], [0.508, -2.004, 14.236], [2.169, -7.854, 14.254], [-0.423, -3.921, 14.996], [-1.261, -1.012, 15.005], [0.413, -6.838, 15.012], [-2.098, -4.43, 15.507], [-2.946, -1.517, 15.502], [-1.27, -7.364, 15.507], [-3.885, -3.418, 16.288], [-4.727, -0.517, 16.295], [-3.047, -6.332, 16.292], [-0.499, -5.517, 16.477], [-1.343, -2.608, 16.475], [0.333, -8.426, 16.454], [-2.289, -4.509, 17.254], [-3.128, -1.602, 17.255], [-1.446, -7.422, 17.258], [1.075, -5.024, 17.737], [0.236, -2.117, 17.737], [1.912, -7.925, 17.734], [-0.71, -4.017, 18.518], [-1.554, -1.106, 18.514], [0.132, -6.919, 18.538], [-2.361, -6.108, 18.699], [-3.203, -3.207, 18.703], [-4.042, -0.291, 18.701], [0.894, -5.109, 19.49], [0.044, -2.198, 19.484], [1.734, -7.984, 19.486], [-0.792, -5.614, 19.987], [-1.631, -2.707, 19.994], [0.052, -8.509, 19.979]]}, "structure_relaxed_in_r2scan": {"lattice_angstrom": [[-5.035, 0.0, 0.0], [2.518, -8.722, 0.0], [0.524, 3.461, 37.146]], "species": ["Ni", "Ni", "Ni", "Ni", "Ni", "Ni", "B", "B", "B", "B", "B", "B", "Ni", "Ni", "Ni", "Ni", "Ni", "Ni", "B", "B", "B", "O", "O", "O", "O", "O", "O", "O", "O", "C", "C", "C", "C", "C", "C", "C", "C", "C", "C", "C", "C", "C", "C", "C", "C", "C", "C", "C", "C", "C", "C", "C", "C", "C", "C", "C", "C", "C", "C", "C", "C", "C", "C", "C", "C", "C", "C", "C", "C", "C", "C", "C", "C", "C", "C", "C", "C", "C", "C", "C", "C", "C", "C", "C", "C", "C", "C", "C", "C", "C", "C", "C", "C", "C", "C", "C", "C", "C", "C", "C", "C", "C", "C", "C", "C", "C", "C", "C", "C", "C", "C", "C", "C", "C", "C", "C", "C", "C", "C", "C", "C", "C", "C", "C", "C", "C", "C", "C", "C", "C", "C", "C", "C", "C", "C", "C", "C", "C", "C", "C", "C", "C", "C", "C", "C", "C", "C", "C", "C", "C", "C", "C", "C", "C", "C", "C", "C", "C", "C", "C", "C", "C", "C", "C", "C", "C", "C", "C", "C", "C", "C", "C", "C", "C", "C", "C", "C", "C", "C", "C", "C", "C", "C", "C", "C", "C", "C", "C", "C", "O", "O", "O", "O", "O", "O", "O", "O", "B", "B", "B", "Ni", "Ni", "Ni", "Ni", "Ni", "Ni", "B", "B", "B", "B", "B", "B", "Ni", "Ni", "Ni", "Ni", "Ni", "Ni", "B", "B", "B", "B", "B", "B", "Ni", "Ni", "Ni", "Ni", "Ni", "Ni", "B", "B", "B", "B", "B", "B", "Ni", "Ni", "Ni", "Ni", "Ni", "Ni", "B", "B", "B", "B", "B", "B"], "cartesian_positions_angstrom": [[0.311, -2.266, -16.354], [1.156, -5.167, -16.33], [1.996, -8.114, -16.329], [-1.326, -4.328, -16.23], [-0.481, -7.232, -16.26], [-2.202, -1.449, -16.101], [-3.882, -0.378, -15.312], [-2.206, -6.254, -15.325], [-3.004, -3.341, -15.3], [0.331, -3.85, -14.819], [1.14, -6.735, -14.82], [-0.566, -0.952, -14.69], [-0.493, -5.645, -14.356], [-1.248, -2.805, -14.273], [0.345, -8.415, -14.294], [-3.892, -1.954, -14.078], [-3.015, -4.94, -14.043], [-2.235, -7.828, -14.031], [-1.174, -5.023, -12.462], [0.098, -7.312, -12.432], [-0.048, -1.46, -12.384], [-3.886, -2.14, -11.977], [-2.402, -4.457, -11.999], [-0.036, -8.617, -11.932], [-1.22, -2.125, -11.962], [-0.012, -0.096, -11.95], [-1.169, -6.524, -11.95], [-0.029, -4.414, -11.927], [1.219, -6.606, -11.933], [-3.78, -2.18, -10.556], [-2.504, -4.377, -10.57], [0.001, -8.715, -10.523], [-1.257, -2.179, -10.543], [-2.522, -8.737, -10.529], [-0.005, -4.369, -10.534], [1.255, -6.561, -10.526], [-1.249, -6.55, -10.488], [-2.518, -1.46, -10.05], [-3.77, -3.645, -10.071], [-1.261, -3.638, -10.026], [-2.52, -5.819, -10.032], [-1.263, -8.003, -10.014], [0.001, -1.463, -9.996], [1.263, -8.003, -10.003], [0.006, -5.816, -9.985], [-2.52, -1.457, -8.49], [-3.77, -3.643, -8.498], [0.001, -1.461, -8.47], [-1.262, -3.636, -8.482], [1.26, -8.003, -8.471], [-1.266, -8.0, -8.472], [-2.52, -5.823, -8.481], [0.003, -5.823, -8.461], [-2.519, -2.909, -7.976], [-1.261, -0.731, -7.962], [-3.775, -0.73, -7.961], [0.003, -2.915, -7.974], [-2.521, -7.272, -7.958], [1.261, -5.095, -7.968], [-0.002, -7.278, -7.954], [-1.26, -5.094, -7.965], [-3.775, -0.732, -6.42], [-1.259, -0.734, -6.421], [0.003, -2.915, -6.432], [-2.52, -2.914, -6.43], [0.002, -7.271, -6.417], [-2.516, -7.265, -6.419], [-1.26, -5.087, -6.422], [1.261, -5.087, -6.425], [-3.777, -2.186, -5.912], [1.26, -6.54, -5.906], [-1.258, -2.188, -5.915], [0.0, 0.001, -5.911], [-1.256, -6.54, -5.905], [0.002, -8.724, -5.905], [-2.519, -4.363, -5.907], [0.002, -4.362, -5.91], [-3.778, -2.18, -4.37], [1.259, -6.541, -4.367], [0.001, -0.001, -4.37], [-1.256, -6.544, -4.364], [-2.518, -4.363, -4.367], [-1.258, -2.184, -4.372], [-2.517, -0.003, -4.364], [-0.001, -4.361, -4.368], [-0.002, -1.453, -3.856], [1.261, -7.994, -3.854], [0.002, -5.814, -3.854], [-2.516, -1.457, -3.854], [-1.259, -7.997, -3.852], [-2.517, -5.818, -3.854], [-3.776, -3.632, -3.854], [-1.26, -3.633, -3.854], [0.0, -1.454, -2.313], [1.259, -7.995, -2.313], [0.0, -5.814, -2.313], [-2.518, -1.454, -2.313], [-1.259, -7.995, -2.313], [-2.518, -5.814, -2.313], [-3.777, -3.634, -2.313], [-1.259, -3.634, -2.313], [-3.777, -0.727, -1.799], [-2.518, -7.268, -1.799], [1.259, -5.088, -1.799], [-1.259, -0.727, -1.799], [0.0, -7.268, -1.799], [-1.259, -5.088, -1.799], [-2.518, -2.907, -1.799], [0.0, -2.907, -1.799], [-3.777, -0.727, -0.257], [-2.518, -7.268, -0.257], [1.259, -5.088, -0.257], [-1.259, -0.727, -0.257], [0.0, -7.268, -0.257], [-1.259, -5.088, -0.257], [-2.518, -2.907, -0.257], [0.0, -2.907, -0.257], [-2.518, 0.0, 0.257], [-1.259, -6.541, 0.257], [-2.518, -4.361, 0.257], [0.0, 0.0, 0.257], [1.259, -6.541, 0.257], [0.0, -4.361, 0.257], [-1.259, -2.18, 0.257], [-3.777, -2.18, 0.257], [-2.518, 0.0, 1.799], [-1.259, -6.541, 1.799], [-2.518, -4.361, 1.799], [0.0, 0.0, 1.799], [1.259, -6.541, 1.799], [0.0, -4.361, 1.799], [-1.259, -2.18, 1.799], [-3.777, -2.18, 1.799], [1.259, -7.995, 2.313], [0.0, -5.814, 2.313], [-1.259, -3.634, 2.313], [-1.259, -7.995, 2.313], [-2.518, -5.814, 2.313], [-3.777, -3.634, 2.313], [0.0, -1.454, 2.313], [-2.518, -1.454, 2.313], [1.259, -7.997, 3.857], [0.001, -5.812, 3.854], [-1.261, -3.632, 3.853], [-1.26, -7.996, 3.86], [-2.518, -5.816, 3.857], [-3.778, -3.633, 3.85], [0.001, -1.454, 3.853], [-2.518, -1.451, 3.851], [0.0, -2.908, 4.366], [-2.522, -2.903, 4.363], [1.257, -5.085, 4.366], [-3.776, -0.728, 4.37], [-2.52, -7.266, 4.375], [-1.259, -0.729, 4.366], [-1.257, -5.086, 4.367], [0.001, -7.266, 4.369], [-2.515, -2.902, 5.899], [0.002, -2.908, 5.904], [1.254, -5.087, 5.906], [-1.261, -5.086, 5.907], [-3.773, -0.72, 5.911], [-1.26, -0.724, 5.908], [-2.522, -7.259, 5.919], [0.002, -7.265, 5.918], [-2.524, -4.359, 6.402], [-1.253, -2.178, 6.412], [-3.778, -2.175, 6.412], [2.516, -8.714, 6.416], [0.0, -4.36, 6.421], [-1.256, -6.539, 6.429], [1.252, -6.532, 6.447], [-2.513, 0.006, 6.438], [-2.526, -4.356, 7.926], [0.003, 0.005, 7.943], [-3.78, -2.175, 7.947], [-1.25, -2.175, 7.953], [0.004, -4.348, 7.975], [-1.254, -6.539, 7.972], [1.253, -6.53, 8.017], [-2.512, 0.001, 8.0], [-1.27, -3.627, 8.434], [-3.771, -3.615, 8.476], [0.004, -1.441, 8.479], [-2.511, -5.804, 8.475], [-2.516, -1.468, 8.47], [-1.256, -7.999, 8.482], [-0.012, -5.793, 8.506], [1.268, -7.997, 8.497], [-3.752, -3.576, 9.882], [-2.488, -5.761, 9.869], [-1.355, -3.658, 9.894], [0.011, -1.368, 9.899], [-1.299, -8.058, 9.9], [-2.481, -1.56, 9.879], [-0.12, -5.72, 9.935], [1.369, -8.039, 9.918], [-4.988, -0.0, 10.328], [-2.625, -2.868, 10.37], [-1.346, -5.155, 10.407], [-0.304, -2.34, 11.967], [0.476, -5.225, 11.981], [1.352, -8.206, 12.011], [-2.884, -1.75, 12.227], [-1.291, -7.358, 12.212], [-2.047, -4.514, 12.292], [-4.494, -0.491, 12.621], [-3.681, -3.428, 12.759], [-2.87, -6.312, 12.757], [0.464, -6.823, 13.237], [-0.335, -3.91, 13.262], [-1.176, -1.062, 13.246], [-0.34, -8.714, 14.036], [-2.062, -2.926, 14.196], [-1.215, -5.83, 14.165], [1.338, -4.991, 14.267], [0.498, -2.044, 14.264], [2.182, -7.892, 14.288], [-0.447, -3.978, 15.041], [-1.273, -1.069, 15.027], [0.405, -6.885, 15.032], [-2.105, -4.488, 15.558], [-2.942, -1.549, 15.533], [-1.258, -7.396, 15.541], [-3.897, -3.469, 16.332], [-4.726, -0.556, 16.33], [-3.05, -6.376, 16.335], [-0.491, -5.565, 16.532], [-1.334, -2.64, 16.532], [0.352, -8.457, 16.493], [-2.282, -4.549, 17.303], [-3.114, -1.632, 17.287], [-1.437, -7.458, 17.294], [1.096, -5.057, 17.793], [0.263, -2.14, 17.778], [1.936, -7.953, 17.786], [-0.684, -4.048, 18.549], [-1.526, -1.124, 18.549], [0.147, -6.954, 18.587], [-2.328, -6.134, 18.75], [-3.156, -3.22, 18.748], [-4.003, -0.314, 18.745], [0.924, -5.142, 19.548], [0.087, -2.204, 19.524], [1.757, -8.018, 19.539], [-0.745, -5.625, 20.053], [-1.571, -2.715, 20.041], [0.095, -8.531, 20.049]]}}, {"contact_face": "(010)", "contact_strains_percent": [5.0, 0.8], "area_angstrom2": 27.4, "formula": "C110B24Ni18O10", "electron_barrier_eV": 1.11, "hole_barrier_eV": 4.19, "interface_energy_J_per_m2": -3.63, "k_mesh": [6, 4, 1], "largest_force_eV_per_angstrom": 0.257, "relaxation_settled": true, "thickest_mixed_layer_angstrom": 0.0, "contact_atoms": 42, "contact_atoms_over_3.6_angstrom_from_the_semiconductors": 36, "structure_from_the_learned_potential": {"lattice_angstrom": [[0.0, 4.361, 0.0], [-6.294, -2.18, 0.0], [1.167, 1.603, 38.287]], "species": ["Ni", "Ni", "Ni", "Ni", "Ni", "Ni", "B", "B", "B", "B", "B", "B", "O", "O", "O", "O", "O", "C", "C", "C", "C", "C", "C", "C", "C", "C", "C", "C", "C", "C", "C", "C", "C", "C", "C", "C", "C", "C", "C", "C", "C", "C", "C", "C", "C", "C", "C", "C", "C", "C", "C", "C", "C", "C", "C", "C", "C", "C", "C", "C", "C", "C", "C", "C", "C", "C", "C", "C", "C", "C", "C", "C", "C", "C", "C", "C", "C", "C", "C", "C", "C", "C", "C", "C", "C", "C", "C", "C", "C", "C", "C", "C", "C", "C", "C", "C", "C", "C", "C", "C", "C", "C", "C", "C", "C", "C", "C", "C", "C", "C", "C", "C", "C", "C", "C", "C", "C", "C", "C", "C", "C", "C", "C", "C", "C", "C", "C", "O", "O", "O", "O", "O", "B", "B", "B", "B", "B", "B", "Ni", "Ni", "Ni", "Ni", "Ni", "Ni", "B", "B", "B", "B", "B", "B", "Ni", "Ni", "Ni", "Ni", "Ni", "Ni", "B", "B", "B", "B", "B", "B"], "cartesian_positions_angstrom": [[-6.004, -1.123, -16.362], [-1.888, 3.253, -16.388], [-3.953, 0.884, -16.285], [-6.224, 1.11, -14.896], [-1.708, 1.24, -14.905], [-3.976, 2.927, -14.876], [-5.915, -0.987, -14.37], [-2.057, 3.59, -14.325], [-3.507, 0.503, -14.244], [-5.705, -1.065, -12.714], [-1.851, 3.3, -12.691], [-3.743, 0.758, -12.58], [-4.969, -0.042, -11.982], [-1.277, 2.296, -11.963], [-6.274, -2.068, -11.966], [-3.766, 2.031, -11.946], [-2.571, -0.047, -11.924], [-1.271, 2.217, -10.543], [-6.284, -2.145, -10.544], [-3.778, 2.144, -10.528], [-5.033, -0.009, -10.503], [-2.527, -0.009, -10.478], [-6.298, 0.741, -10.044], [-1.261, 0.748, -10.034], [-5.031, -1.46, -10.011], [-2.522, 2.9, -10.008], [-3.782, 0.722, -9.987], [-6.296, 0.735, -8.486], [-1.261, 0.735, -8.483], [-5.033, -1.458, -8.469], [-2.524, 2.902, -8.469], [-3.775, 0.724, -8.46], [0.001, 1.457, -7.97], [-1.26, 3.638, -7.968], [-5.037, 1.451, -7.96], [-2.516, 1.454, -7.954], [-3.781, -0.726, -7.95], [-6.298, -0.724, -6.422], [-1.256, 3.635, -6.422], [-2.521, 1.452, -6.417], [-5.038, 1.45, -6.418], [-3.782, -0.727, -6.412], [-6.294, -2.179, -5.906], [-1.263, 2.181, -5.909], [-3.779, 2.182, -5.905], [-5.041, -0.002, -5.906], [-2.518, -0.002, -5.907], [-0.002, 0.002, -4.365], [-1.262, 2.18, -4.367], [-3.777, 2.179, -4.364], [-5.036, -0.0, -4.367], [-2.519, 0.001, -4.364], [-5.037, -1.454, -3.854], [-2.518, 2.908, -3.852], [-3.779, 0.727, -3.85], [-0.002, 2.907, -3.856], [-1.259, 0.728, -3.851], [-5.036, -1.454, -2.313], [-2.518, 2.907, -2.313], [-3.777, 0.727, -2.313], [0.0, 2.907, -2.313], [-1.259, 0.727, -2.313], [-3.777, -0.727, -1.799], [-1.259, 3.634, -1.799], [-2.518, 1.454, -1.799], [-5.036, 1.454, -1.799], [0.0, 1.454, -1.799], [-3.777, -0.727, -0.257], [-1.259, 3.634, -0.257], [-2.518, 1.454, -0.257], [-5.036, 1.454, -0.257], [0.0, 1.454, -0.257], [-2.518, 0.0, 0.257], [0.0, 4.361, 0.257], [-1.259, 2.18, 0.257], [-3.777, 2.18, 0.257], [-5.036, 0.0, 0.257], [-2.518, 0.0, 1.799], [0.0, 4.361, 1.799], [-1.259, 2.18, 1.799], [-3.777, 2.18, 1.799], [-5.036, 0.0, 1.799], [-1.259, 0.727, 2.313], [-5.036, -1.454, 2.313], [0.0, 2.907, 2.313], [-2.518, 2.907, 2.313], [-3.777, 0.727, 2.313], [-1.261, 0.727, 3.852], [-5.036, -1.454, 3.852], [-0.003, 2.906, 3.854], [-2.515, 2.908, 3.852], [-3.782, 0.727, 3.851], [-5.039, 1.454, 4.365], [-3.774, -0.727, 4.361], [-1.259, 3.636, 4.362], [-2.521, 1.453, 4.36], [-0.003, 1.45, 4.363], [-5.04, 1.451, 5.903], [-1.262, 3.631, 5.904], [-3.776, -0.732, 5.904], [0.0, 1.458, 5.903], [-2.522, 1.454, 5.906], [-2.52, -0.003, 6.416], [-3.783, 2.177, 6.414], [-0.003, 0.002, 6.41], [-5.032, 0.001, 6.41], [-1.261, 2.177, 6.419], [-3.777, 2.182, 7.955], [-0.0, -0.0, 7.951], [-5.035, 0.001, 7.946], [-2.518, -0.003, 7.962], [-1.261, 2.179, 7.965], [-5.036, -1.447, 8.455], [0.004, 2.91, 8.461], [-3.78, 0.728, 8.465], [-1.258, 0.719, 8.479], [-2.521, 2.9, 8.482], [-5.032, -1.445, 9.982], [-6.288, 0.736, 9.997], [-3.784, 0.735, 10.008], [-1.258, 0.708, 10.032], [-2.515, 2.887, 10.04], [-6.288, -0.715, 10.471], [-3.777, -0.714, 10.495], [-5.035, 1.493, 10.523], [-1.245, 3.597, 10.535], [-2.53, 1.415, 10.536], [-6.233, -0.678, 11.919], [-5.038, 1.608, 11.94], [-1.236, 3.52, 11.957], [-2.531, 1.343, 11.956], [-3.843, -0.682, 11.975], [-5.065, -1.482, 12.577], [-0.664, 2.513, 12.685], [-3.101, 0.341, 12.705], [-5.296, -1.232, 14.242], [-0.461, 2.226, 14.32], [-2.908, 0.258, 14.364], [-4.842, 0.719, 14.87], [-0.808, 0.209, 14.895], [-2.595, 2.521, 14.888], [-4.864, -1.607, 16.283], [-2.811, 0.395, 16.355], [-0.638, 2.56, 16.386], [-4.862, 0.481, 16.866], [-2.772, 2.605, 16.847], [-0.69, 0.416, 16.881], [-3.826, -0.653, 17.847], [-1.737, 1.517, 17.84], [-5.904, 1.552, 17.823], [-5.91, -0.664, 18.405], [-3.828, 1.544, 18.38], [-1.74, 3.71, 18.401], [-3.823, -0.669, 19.901], [-1.743, 1.542, 19.876], [-5.913, 1.53, 19.879], [-5.915, -0.64, 20.44], [-3.826, 1.532, 20.434], [-1.748, 3.687, 20.457], [-4.881, 2.633, 21.431], [-2.79, 0.399, 21.413], [-0.666, 2.643, 21.396]]}, "structure_relaxed_in_r2scan": {"lattice_angstrom": [[0.0, 4.361, 0.0], [-6.294, -2.18, 0.0], [0.973, 1.591, 38.389]], "species": ["Ni", "Ni", "Ni", "Ni", "Ni", "Ni", "B", "B", "B", "B", "B", "B", "O", "O", "O", "O", "O", "C", "C", "C", "C", "C", "C", "C", "C", "C", "C", "C", "C", "C", "C", "C", "C", "C", "C", "C", "C", "C", "C", "C", "C", "C", "C", "C", "C", "C", "C", "C", "C", "C", "C", "C", "C", "C", "C", "C", "C", "C", "C", "C", "C", "C", "C", "C", "C", "C", "C", "C", "C", "C", "C", "C", "C", "C", "C", "C", "C", "C", "C", "C", "C", "C", "C", "C", "C", "C", "C", "C", "C", "C", "C", "C", "C", "C", "C", "C", "C", "C", "C", "C", "C", "C", "C", "C", "C", "C", "C", "C", "C", "C", "C", "C", "C", "C", "C", "C", "C", "C", "C", "C", "C", "C", "C", "C", "C", "C", "C", "O", "O", "O", "O", "O", "B", "B", "B", "B", "B", "B", "Ni", "Ni", "Ni", "Ni", "Ni", "Ni", "B", "B", "B", "B", "B", "B", "Ni", "Ni", "Ni", "Ni", "Ni", "Ni", "B", "B", "B", "B", "B", "B"], "cartesian_positions_angstrom": [[-5.904, -1.132, -16.401], [-1.756, 3.273, -16.394], [-3.81, 0.904, -16.345], [-6.003, 1.077, -14.946], [-1.635, 1.185, -14.955], [-3.873, 2.987, -14.95], [-5.859, -1.049, -14.394], [-1.947, 3.525, -14.358], [-3.525, 0.613, -14.307], [-5.718, -1.079, -12.746], [-1.831, 3.298, -12.728], [-3.734, 0.771, -12.627], [-4.968, -0.049, -11.986], [-1.27, 2.287, -11.956], [-6.277, -2.076, -11.952], [-3.772, 2.03, -11.936], [-2.573, -0.049, -11.941], [-1.264, 2.219, -10.553], [-6.28, -2.144, -10.553], [-3.772, 2.135, -10.543], [-5.027, -0.018, -10.53], [-2.521, -0.017, -10.507], [-6.284, 0.74, -10.05], [-1.26, 0.741, -10.045], [-5.026, -1.461, -10.02], [-2.516, 2.897, -10.014], [-3.776, 0.713, -10.001], [-6.288, 0.731, -8.492], [-1.258, 0.732, -8.49], [-5.028, -1.456, -8.479], [-2.517, 2.901, -8.477], [-3.775, 0.717, -8.469], [0.003, 1.455, -7.974], [-1.255, 3.634, -7.973], [-5.033, 1.452, -7.965], [-2.514, 1.451, -7.962], [-3.772, -0.732, -7.957], [-6.293, -0.727, -6.427], [-1.253, 3.633, -6.426], [-2.517, 1.451, -6.421], [-5.034, 1.451, -6.424], [-3.774, -0.729, -6.422], [-6.291, -2.181, -5.91], [-1.256, 2.179, -5.912], [-3.775, 2.18, -5.906], [-5.034, -0.002, -5.91], [-2.513, -0.003, -5.91], [0.003, -0.001, -4.368], [-1.259, 2.179, -4.369], [-3.775, 2.177, -4.366], [-5.036, -0.001, -4.369], [-2.515, 0.0, -4.369], [-5.033, -1.454, -3.854], [-2.516, 2.908, -3.854], [-3.776, 0.723, -3.854], [-0.0, 2.905, -3.855], [-1.255, 0.725, -3.856], [-5.036, -1.454, -2.313], [-2.518, 2.907, -2.313], [-3.777, 0.727, -2.313], [0.0, 2.907, -2.313], [-1.259, 0.727, -2.313], [-3.777, -0.727, -1.799], [-1.259, 3.634, -1.799], [-2.518, 1.454, -1.799], [-5.036, 1.454, -1.799], [0.0, 1.454, -1.799], [-3.777, -0.727, -0.257], [-1.259, 3.634, -0.257], [-2.518, 1.454, -0.257], [-5.036, 1.454, -0.257], [0.0, 1.454, -0.257], [-2.518, 0.0, 0.257], [0.0, 4.361, 0.257], [-1.259, 2.18, 0.257], [-3.777, 2.18, 0.257], [-5.036, 0.0, 0.257], [-2.518, 0.0, 1.799], [0.0, 4.361, 1.799], [-1.259, 2.18, 1.799], [-3.777, 2.18, 1.799], [-5.036, 0.0, 1.799], [-1.259, 0.727, 2.313], [-5.036, -1.454, 2.313], [0.0, 2.907, 2.313], [-2.518, 2.907, 2.313], [-3.777, 0.727, 2.313], [-1.26, 0.73, 3.856], [-5.036, -1.452, 3.854], [-0.002, 2.907, 3.855], [-2.518, 2.91, 3.855], [-3.777, 0.727, 3.854], [-5.036, 1.455, 4.364], [-3.776, -0.726, 4.368], [-1.258, 3.636, 4.366], [-2.518, 1.455, 4.366], [0.001, 1.455, 4.368], [-5.036, 1.457, 5.904], [-1.262, 3.637, 5.91], [-3.776, -0.726, 5.91], [-0.0, 1.456, 5.909], [-2.515, 1.457, 5.909], [-2.518, 0.003, 6.425], [-3.774, 2.18, 6.421], [-0.002, 0.003, 6.42], [-5.034, 0.005, 6.419], [-1.258, 2.184, 6.425], [-3.773, 2.189, 7.963], [-0.0, 0.009, 7.961], [-5.034, 0.005, 7.956], [-2.521, -0.002, 7.971], [-1.255, 2.18, 7.972], [-5.032, -1.443, 8.47], [0.007, 2.918, 8.472], [-3.779, 0.736, 8.474], [-1.26, 0.722, 8.488], [-2.514, 2.903, 8.492], [-5.031, -1.432, 10.0], [-6.287, 0.74, 10.008], [-3.781, 0.738, 10.016], [-1.254, 0.715, 10.044], [-2.519, 2.896, 10.051], [-6.287, -0.707, 10.504], [-3.777, -0.706, 10.527], [-5.034, 1.505, 10.538], [-1.243, 3.598, 10.551], [-2.528, 1.419, 10.552], [-6.23, -0.672, 11.938], [-5.034, 1.61, 11.931], [-1.239, 3.531, 11.956], [-2.528, 1.35, 11.95], [-3.834, -0.676, 11.986], [-5.064, -1.491, 12.622], [-0.665, 2.528, 12.729], [-3.072, 0.349, 12.747], [-5.272, -1.321, 14.302], [-0.536, 2.296, 14.358], [-2.924, 0.316, 14.393], [-4.904, 0.654, 14.95], [-0.851, 0.269, 14.956], [-2.758, 2.556, 14.947], [-4.961, -1.626, 16.341], [-2.87, 0.408, 16.4], [-0.719, 2.546, 16.397], [-4.934, 0.471, 16.94], [-2.849, 2.608, 16.908], [-0.768, 0.407, 16.943], [-3.897, -0.66, 17.894], [-1.808, 1.516, 17.887], [-5.988, 1.541, 17.866], [-5.994, -0.656, 18.461], [-3.89, 1.534, 18.452], [-1.808, 3.691, 18.464], [-3.906, -0.669, 19.937], [-1.802, 1.522, 19.929], [-5.987, 1.536, 19.926], [-5.988, -0.65, 20.503], [-3.9, 1.526, 20.496], [-1.807, 3.687, 20.523], [-4.947, 2.619, 21.482], [-2.862, 0.396, 21.449], [-0.735, 2.639, 21.447]]}}], "notes_on_the_results": {"notes": ["the search could add or remove atoms at the chemical potentials given, as if from a reservoir, and the interface energy includes what that gained; had the two crystals been their only source, with pure elements left over, the same cells would give −3.77 J/m², or less if those elements reacted in turn"]}, "run_times": ["structure search with the learned potential PET-MAD, 3 runs (162 to 264 atoms): 1,249 to 2,884 s each on 16 vCPUs (AMD EPYC).", "r²SCAN relaxation in our DFT code, 3 runs (162 to 264 atoms): 143 to 403 s each on 16 vCPUs (AMD EPYC).", "r²SCAN single point in our DFT code, 3 runs (162 to 264 atoms): 692 to 3,227 s each on 16 vCPUs (Intel Xeon)."]}